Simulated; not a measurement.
{"formula": "LaAlO3", "space_group": "R-3c", "property": "a dopant's or impurity's charge states, levels and formation energy", "of": {"defect": "Rh on La's site"}, "series": ["Guests on La's site in LaAlO3 (R-3c)", "Rh on La's site in different crystals"], "results": {"r²SCAN": {"method": {"name": "r²SCAN supercell at one k-point, searched from several starting structures in PBEsol, corrected for its size, and set against HSE06's band edges, with the energies of the states that are stable or nearly so from a larger supercell of 200 atoms", "program": "VASP 6.6.1 for the supercells and the alignment of the band edges, and our DFT code for the host's permittivities, gap in HSE06 and competing phases, with our own scripts for the search, the relaxations and the size correction", "known_error": "As it's run here, against 33 measured levels of 4d and 5d metals on a site (21 in Si or Ge), this method was 0.18 eV off on average, or 14% of the gap (35% at worst), and mostly too high, where guessing mid-gap is 26% off. Any that it didn't find in the gap (5) count as at its edge. That passed our mark. The tests of the method as it's run here weren't blind: the calculation, and our rules for which values count, were refined after results on those cases had been seen, though nothing was fitted to them. Formation energies were checked only for 8 interstitial 3d metals in Si, and were 0.43 eV (16%) from measured ones on average, and mostly too low.", "formation_energies": "They are VASP's, all lowered by 0.12 eV, which is our DFT code's difference from it on single points at a charge of −1, each with its own elements. That is because VASP's PAW files here are lighter. At a charge of +3 the shifted energy still lies about 0.12 eV above our DFT code's."}, "values": {"host_band_gap_in_HSE06_eV": 5.32, "stable_charges": [2, 0, -1, -2, -3], "further_charges_may_be_stable": true, "transition_levels": [{"charges": "+2/0", "above_valence_band_eV": 0.94, "below_conduction_band_eV": 4.38}, {"charges": "0/-1", "above_valence_band_eV": 2.65, "below_conduction_band_eV": 2.67}, {"charges": "-1/-2", "above_valence_band_eV": 3.19, "below_conduction_band_eV": 2.13}, {"charges": "-2/-3", "above_valence_band_eV": 5.13, "below_conduction_band_eV": 0.19}], "formation_energy_with_fermi_level_at_valence_band_top_eV": {"+2": 0.59, "+1": 1.56, "0": 2.48, "-1": 5.13, "-2": 8.33, "-3": 13.45, "-4": 19.35}, "formation_energy_with_fermi_level_in_mid_gap_eV": 2.47, "growth_for_these_energies": {"favours_the_defect": "most", "chemical_potentials_from_elements_at_0_K_eV": {"Rh": -0.69, "La": -8.14}, "in_equilibrium_with": ["solid AlRhO₃ from our own calculations"]}, "unpaired_electrons": {"+2": 2, "0": 0, "-1": 1, "-2": 2, "-3": 1}, "capture_of_a_carrier": {"charge_before": 0, "captures": "electron", "zero_phonon_line_eV": 2.67, "relaxation_energy_eV": 1.28, "mean_phonon_energy_meV": 78, "huang_rhys_factor": 16.3, "classical_barrier_to_nonradiative_capture_eV": 0.38, "emission_peak_if_radiative_eV": 1.39, "emission_width_at_300_K_eV": 0.78}}, "bader_charges": {"method": "Bader's partition of r²SCAN's density in our DFT code, on VASP's structures and spins, in units of e. They are usually much smaller than formal charges.", "by_the_cell's_charge": {"+3": {"guest": 1.74, "atom_that_it_replaces": 2.15, "nearest_neighbours": [{"element": "O", "count": 6, "mean_charge": -1.23, "in_the_perfect_crystal": -1.58}]}, "+2": {"guest": 1.64, "atom_that_it_replaces": 2.15, "nearest_neighbours": [{"element": "O", "count": 6, "mean_charge": -1.27, "in_the_perfect_crystal": -1.58}]}, "0": {"guest": 1.25, "atom_that_it_replaces": 2.15, "nearest_neighbours": [{"element": "O", "count": 5, "mean_charge": -1.41, "in_the_perfect_crystal": -1.58}]}, "−1": {"guest": 0.95, "atom_that_it_replaces": 2.15, "nearest_neighbours": [{"element": "O", "count": 5, "mean_charge": -1.49, "in_the_perfect_crystal": -1.58}]}, "−2": {"guest": 0.66, "atom_that_it_replaces": 2.15, "nearest_neighbours": [{"element": "O", "count": 5, "mean_charge": -1.56, "in_the_perfect_crystal": -1.58}]}, "−3": {"guest": 0.2, "atom_that_it_replaces": 2.15, "nearest_neighbours": [{"element": "Al", "count": 2, "mean_charge": 2.6, "in_the_perfect_crystal": 2.6}, {"element": "O", "count": 7, "mean_charge": -1.58, "in_the_perfect_crystal": -1.58}]}}}, "second_code": {"method": "Our DFT code repeated the stable states in r²SCAN as single points on VASP's structures and spins, with its own PAW files and its own energies of the elements. It then searched each for a lower electronic state, with the spin free and the atoms held. The structures, the band edges, any change in a larger supercell and any hydrogen-like estimate are taken from the first calculation, so those aren't checked.", "levels_above_valence_band": {"(+2/0)": {"VASP_eV": 0.94, "dft_eV": 0.99, "difference_as_percent_of_the_gap": 0.9}, "(0/−1)": {"VASP_eV": 2.65, "dft_eV": 2.65, "difference_as_percent_of_the_gap": 0.0}, "(−1/−2)": {"VASP_eV": 3.19, "dft_eV": 3.16, "difference_as_percent_of_the_gap": -0.6}, "(−2/−3)": {"VASP_eV": 5.13, "dft_eV": 5.13, "difference_as_percent_of_the_gap": 0.1}}, "formation_energy_from_the_elements_in_mid_gap": {"VASP_eV": 10.05, "dft_eV": 9.92, "difference_as_percent": -1.2}, "search_by_charge": {"+3": "It found no state more than 0.05 eV lower.", "+2": "It found no state more than 0.05 eV lower.", "0": "It found no state more than 0.05 eV lower.", "−1": "It found no state more than 0.05 eV lower.", "−2": "It found no state more than 0.05 eV lower.", "−3": "It found no state more than 0.05 eV lower."}}, "g0w0": {"method": "Our DFT code ran G₀W₀ from r²SCAN, without spin–orbit coupling, on the host's own cell, with a k-mesh of 3×3×3, and on the defect's closed shells, with the supercell's 80 sites and one k-point. A closed shell's quasiparticle gives the level with the atoms held, and our own code corrects that for the cell's size, taking its charge as a point. VASP's energy of the relaxation that follows is added where an electron leaves, and subtracted where one arrives. A level that takes several electrons at once is the mean of its steps. These levels weren't converged in the cell's size or checked against measurements, and a d or f level can depend strongly on the functional from which G₀W₀ starts.", "host's_gap_eV": 5.89, "levels": {"(0/−1)": {"r²SCAN's_level_as_percent_of_HSE06's_gap": 50, "G₀W₀'s_level_above_its_valence_band_eV": 2.69, "as_percent_of_its_gap": 46, "steps": [{"from_charge": 0, "to_charge": -1, "G₀W₀'s_level_with_the_atoms_held_eV": 4.0, "r²SCAN's_relaxation_energy_eV": 1.28, "change_in_a_larger_supercell_eV": -0.03}]}}}}, "HSE06": {"method": {"name": "HSE06 supercell at one k-point, with the atoms relaxed from where r²SCAN left them after a search in PBEsol, and also from where the other hybrid did, and corrected for its size, with r²SCAN's changes of energy in a larger supercell of 200 atoms", "program": "Our DFT code, after the semilocal runs in VASP 6.6.1, with our own scripts for the search, the relaxations and the size correction", "known_error": "As it's run here, against 33 measured levels of 4d and 5d metals on a site (21 in Si or Ge), this method was 0.12 eV off on average, or 10% of the gap (32% at worst), and mostly too high, where guessing mid-gap is 26% off. Any that it didn't find in the gap (6) count as at its edge. That passed our mark. The tests of the method as it's run here weren't blind: the calculation, and our rules for which values count, were refined after results on those cases had been seen, though nothing was fitted to them."}, "values": {"host_band_gap_eV": 5.48, "stable_charges": [3, 2, 0, -1, -2, -3], "transition_levels": [{"charges": "+3/+2", "above_valence_band_eV": 0.14, "below_conduction_band_eV": 5.34}, {"charges": "+2/0", "above_valence_band_eV": 0.79, "below_conduction_band_eV": 4.69}, {"charges": "0/-1", "above_valence_band_eV": 2.57, "below_conduction_band_eV": 2.91}, {"charges": "-1/-2", "above_valence_band_eV": 3.24, "below_conduction_band_eV": 2.23}, {"charges": "-2/-3", "above_valence_band_eV": 5.21, "below_conduction_band_eV": 0.26}], "capture_of_a_carrier": {"charge_before": 0, "captures": "electron", "zero_phonon_line_eV": 2.91, "relaxation_energy_eV": 1.39, "mean_phonon_energy_meV": 81, "huang_rhys_factor": 17.2, "classical_barrier_to_nonradiative_capture_eV": 0.42, "emission_peak_if_radiative_eV": 1.52, "emission_width_at_300_K_eV": 0.83}}}, "DD-RSH-CAM": {"method": {"name": "DD-RSH-CAM supercell at one k-point, with the atoms relaxed from where r²SCAN left them after a search in PBEsol, and also from where the other hybrid did, and corrected for its size, with r²SCAN's changes of energy in a larger supercell of 200 atoms", "program": "Our DFT code, after the semilocal runs in VASP 6.6.1, with our own scripts for the search, the relaxations and the size correction", "known_error": "As it's run here, against 31 measured levels of 4d and 5d metals on a site (21 in Si or Ge), this method was 0.17 eV off on average, or 13% of the gap (32% at worst), and mostly too high, where guessing mid-gap is 25% off. Any that it didn't find in the gap (6) count as at its edge. That passed our mark. It gave no value for 2 more. The tests of the method as it's run here weren't blind: the calculation, and our rules for which values count, were refined after results on those cases had been seen, though nothing was fitted to them."}, "values": {"host_band_gap_eV": 6.42, "stable_charges": [3, 2, 0, -1, -2, -3], "further_charges_may_be_stable": true, "transition_levels": [{"charges": "+3/+2", "above_valence_band_eV": 1.06, "below_conduction_band_eV": 5.36}, {"charges": "+2/0", "above_valence_band_eV": 1.38, "below_conduction_band_eV": 5.04}, {"charges": "0/-1", "above_valence_band_eV": 3.16, "below_conduction_band_eV": 3.26}, {"charges": "-1/-2", "above_valence_band_eV": 3.7, "below_conduction_band_eV": 2.72}, {"charges": "-2/-3", "above_valence_band_eV": 6.19, "below_conduction_band_eV": 0.23}], "capture_of_a_carrier": {"charge_before": 0, "captures": "electron", "zero_phonon_line_eV": 3.26, "relaxation_energy_eV": 1.51, "mean_phonon_energy_meV": 84, "huang_rhys_factor": 18.0, "classical_barrier_to_nonradiative_capture_eV": 0.51, "emission_peak_if_radiative_eV": 1.76, "emission_width_at_300_K_eV": 0.87}}}}, "formation_energy_from_the_elements_in_mid_gap": {"about": "The guest comes from its element at 0 K, and any atom that it replaces returns to its own, so no compound limits their chemical potentials. The Fermi level is in the middle of HSE06's gap, and each method has its own lowest charge there. The elements have r²SCAN's structures and magnetic orders in each method, but for weak moments and moves worth under 0.05 eV, and any change that r²SCAN found in a larger supercell is added in each. Unless it's noted otherwise, the r²SCAN and rev-vdW-DF2 values are VASP's, shifted by our DFT code's difference from it on single points in r²SCAN. The HSE06 value comes from the same code and supercells as its levels, with no dispersion forces. The rev-vdW-DF2 value comes from single points in VASP on r²SCAN's structures and spins, at each charge within 0.5 eV of the lowest in r²SCAN. HSE06's and rev-vdW-DF2's formation energies haven't been checked against measurements. HSE06's value rests on elemental La and Rh, and a hybrid is poorly suited to a metal with partly filled d bands.", "r²SCAN": {"program": "VASP, shifted towards our DFT code", "charge": -1, "energy_eV": 9.92}, "HSE06": {"program": "our DFT code", "charge": -1, "energy_eV": 9.12, "by_charge_with_fermi_level_at_valence_band_top_eV": {"+3": 7.58, "+2": 7.72, "0": 9.29, "−1": 11.86, "−2": 15.1, "−3": 20.32}}, "rev-vdW-DF2": {"program": "VASP, shifted towards our DFT code", "charge": -1, "energy_eV": 9.87}, "agreement": {"on_the_sign": "they agree", "spread_eV": 0.8, "spread_as_percent_of_the_mean_size": 8}}, "explaining_quantities": {"about": "These are for the first supercell, and the charges that came out stable, except those whose energy is only an estimate. Each functional relaxes from the last one's structure, and stops once it's predicted to gain under 8 meV more (16 in r²SCAN, after its first step), so distances may be a few hundredths of an Å off its own minimum, or still the last one's. One k-point can split bonds that should be equal, by as much as 6% for a soft centre in a narrow gap, and so a splitting of that size doesn't show a real distortion. A guest's move off its site may be false too. Orbitals are Kohn–Sham ones at the supercell's one k-point, which misses the band edges, and count from that functional's own valence-band top with no correction for the cell's charge, so they aren't transition levels. The nearest atoms needn't all be bonded.", "host_band_edges_on_r²SCAN's_structure_with_the_mean_potentials_aligned": {"r²SCAN": {"valence_band_top_eV": 0.0, "conduction_band_bottom_eV": 4.39}, "HSE06": {"valence_band_top_eV": -0.78, "conduction_band_bottom_eV": 4.54}}, "host_static_permittivity_in_r²SCAN_principal_values": [26.1, 26.1, 29.2], "r²SCAN": {"moments_and_shares": "within VASP's atomic spheres", "nearest_atoms_of_the_replaced_atom_Å": {"O": [2.52, 2.52, 2.52, 2.68, 2.68, 2.68, 2.68, 2.68, 2.68, 2.84, 2.85, 2.85]}, "by_charge": {"+3": {"is_settled": false, "nearest_atoms_Å": {"O": [1.77, 2.01, 2.03, 2.04, 2.05, 2.06, 3.06, 3.07, 3.35], "Al": [2.73, 2.74], "La": [3.35]}, "guest_off_its_site_Å": 0.84, "largest_move_of_a_host_atom_Å": 1.59, "the_cell's_moment_μB": 1, "moment_on_the_guest_μB": 0.55, "highest_filled_orbital": {"eV": -0.19, "percent_on_the_guest": 2}, "lowest_empty_orbital": {"eV": -0.05, "percent_on_the_guest": 23}}, "+2": {"nearest_atoms_Å": {"O": [1.8, 2.02, 2.06, 2.07, 2.07, 2.08, 3.04, 3.06], "Al": [2.73, 2.73], "La": [3.34, 3.35]}, "guest_off_its_site_Å": 0.82, "largest_move_of_a_host_atom_Å": 1.7, "the_cell's_moment_μB": 2, "moment_on_the_guest_μB": 0.76, "highest_filled_orbital": {"eV": -0.12, "percent_on_the_guest": 17}, "lowest_empty_orbital": {"eV": 1.27, "percent_on_the_guest": 46}}, "0": {"nearest_atoms_Å": {"O": [1.93, 2.08, 2.09, 2.09, 2.09, 3.07, 3.07], "Al": [2.68, 2.69, 3.38], "La": [3.27, 3.27]}, "guest_off_its_site_Å": 0.94, "largest_move_of_a_host_atom_Å": 0.26, "the_cell's_moment_μB": 0, "highest_filled_orbital": {"eV": 0.21, "percent_on_the_guest": 66}, "lowest_empty_orbital": {"eV": 2.25, "percent_on_the_guest": 68}}, "-1": {"nearest_atoms_Å": {"O": [2.12, 2.13, 2.15, 2.16, 2.19, 3.05, 3.05, 3.35], "Al": [2.69, 2.7], "La": [3.26, 3.26]}, "guest_off_its_site_Å": 0.86, "largest_move_of_a_host_atom_Å": 0.24, "the_cell's_moment_μB": 1, "moment_on_the_guest_μB": 0.82, "highest_filled_orbital": {"eV": 1.54, "percent_on_the_guest": 70}, "lowest_empty_orbital": {"eV": 3.18, "percent_on_the_guest": 67}}, "-2": {"nearest_atoms_Å": {"O": [2.31, 2.37, 2.37, 2.56, 2.56, 2.86, 2.86, 3.01, 3.02, 3.21], "Al": [2.88, 2.88]}, "guest_off_its_site_Å": 0.54, "largest_move_of_a_host_atom_Å": 0.17, "the_cell's_moment_μB": 2, "moment_on_the_guest_μB": 1.76, "highest_filled_orbital": {"eV": 2.08, "percent_on_the_guest": 89}, "lowest_empty_orbital": {"eV": 3.95, "percent_on_the_guest": 87}}, "-3": {"nearest_atoms_Å": {"O": [2.43, 2.44, 2.71, 2.72, 2.85, 2.86, 2.97, 2.98, 3.18], "Al": [2.92, 2.92]}, "guest_off_its_site_Å": 0.48, "largest_move_of_a_host_atom_Å": 0.26, "the_cell's_moment_μB": 1, "moment_on_the_guest_μB": 1.01, "highest_filled_orbital": {"eV": 4.08, "percent_on_the_guest": 89}, "lowest_empty_orbital": {"eV": 4.82, "percent_on_the_guest": 1}}}}, "HSE06": {"moments_and_shares": "Hirshfeld's and Voronoi's, in our DFT code", "nearest_atoms_of_the_replaced_atom_Å": {"O": [2.49, 2.49, 2.5, 2.68, 2.68, 2.69, 2.69, 2.69, 2.69, 2.86, 2.88, 2.88]}, "by_charge": {"+3": {"nearest_atoms_Å": {"O": [1.78, 1.99, 2.03, 2.03, 2.06, 2.06, 2.82, 3.12], "Al": [2.71, 2.71], "La": [3.3, 3.34]}, "guest_off_its_site_Å": 0.89, "largest_move_of_a_host_atom_Å": 1.6, "the_cell's_moment_μB": 3, "moment_on_the_guest_μB": 0.77, "highest_filled_orbital": {"eV": -0.2, "percent_on_the_guest": 1}, "lowest_empty_orbital": {"eV": 1.27, "percent_on_the_guest": 7}}, "+2": {"nearest_atoms_Å": {"O": [1.76, 2.0, 2.03, 2.04, 2.04, 2.05, 3.09, 3.09], "Al": [2.7, 2.71], "La": [3.32, 3.33]}, "guest_off_its_site_Å": 0.87, "largest_move_of_a_host_atom_Å": 1.8, "the_cell's_moment_μB": 2, "moment_on_the_guest_μB": 0.75, "highest_filled_orbital": {"eV": -0.15, "percent_on_the_guest": 4}, "lowest_empty_orbital": {"eV": 2.62, "percent_on_the_guest": 38}}, "0": {"nearest_atoms_Å": {"O": [1.91, 2.05, 2.05, 2.06, 2.06, 3.1, 3.11], "Al": [2.66, 2.67, 3.39], "La": [3.25, 3.25]}, "guest_off_its_site_Å": 0.98, "largest_move_of_a_host_atom_Å": 0.28, "the_cell's_moment_μB": 0, "highest_filled_orbital": {"eV": 0.04, "percent_on_the_guest": 42}, "lowest_empty_orbital": {"eV": 3.7, "percent_on_the_guest": 62}}, "-1": {"nearest_atoms_Å": {"O": [2.11, 2.12, 2.12, 2.13, 2.19, 3.07, 3.08], "Al": [2.68, 2.68, 3.36], "La": [3.25, 3.24]}, "guest_off_its_site_Å": 0.88, "largest_move_of_a_host_atom_Å": 0.24, "the_cell's_moment_μB": 1, "moment_on_the_guest_μB": 0.81, "highest_filled_orbital": {"eV": 1.4, "percent_on_the_guest": 60}, "lowest_empty_orbital": {"eV": 4.81, "percent_on_the_guest": 60}}, "-2": {"nearest_atoms_Å": {"O": [2.31, 2.35, 2.35, 2.56, 2.57, 2.88, 2.88, 3.04, 3.04, 3.24], "Al": [2.86, 2.86]}, "guest_off_its_site_Å": 0.56, "largest_move_of_a_host_atom_Å": 0.18, "the_cell's_moment_μB": 2, "moment_on_the_guest_μB": 1.73, "highest_filled_orbital": {"eV": 1.93, "percent_on_the_guest": 80}, "lowest_empty_orbital": {"eV": 5.57, "percent_on_the_guest": 79}}, "-3": {"nearest_atoms_Å": {"O": [2.43, 2.71, 2.72, 2.87, 2.87, 2.99, 2.99, 3.21], "Al": [2.9, 2.9]}, "guest_off_its_site_Å": 0.49, "largest_move_of_a_host_atom_Å": 0.26, "the_cell's_moment_μB": 1, "moment_on_the_guest_μB": 0.93, "highest_filled_orbital": {"eV": 4.2, "percent_on_the_guest": 84}, "lowest_empty_orbital": {"eV": 5.98, "percent_on_the_guest": 1}}}}, "DD-RSH-CAM": {"moments_and_shares": "Hirshfeld's and Voronoi's, in our DFT code", "nearest_atoms_of_the_replaced_atom_Å": {"O": [2.5, 2.51, 2.51, 2.68, 2.68, 2.68, 2.69, 2.69, 2.69, 2.86, 2.86, 2.87]}, "by_charge": {"+4": {"is_settled": false, "nearest_atoms_Å": {"O": [1.74, 1.97, 2.01, 2.01, 2.04, 2.04, 3.12, 3.12, 3.25, 3.26], "Al": [2.67, 2.68]}, "guest_off_its_site_Å": 0.92, "largest_move_of_a_host_atom_Å": 1.69, "the_cell's_moment_μB": 0, "moment_on_the_guest_μB": 0.74, "highest_filled_orbital": {"eV": -0.2, "percent_on_the_guest": 1}, "lowest_empty_orbital": {"eV": 2.62, "percent_on_the_guest": 1}}, "+3": {"nearest_atoms_Å": {"O": [1.78, 1.97, 2.03, 2.03, 2.04, 2.05, 2.83, 3.12], "Al": [2.69, 2.69], "La": [3.29, 3.32]}, "guest_off_its_site_Å": 0.91, "largest_move_of_a_host_atom_Å": 1.63, "the_cell's_moment_μB": 3, "moment_on_the_guest_μB": 0.65, "highest_filled_orbital": {"eV": -0.19, "percent_on_the_guest": 1}, "lowest_empty_orbital": {"eV": 3.03, "percent_on_the_guest": 11}}, "+2": {"nearest_atoms_Å": {"O": [1.77, 1.97, 2.03, 2.03, 2.04, 2.04, 3.1, 3.1], "Al": [2.68, 2.69], "La": [3.3, 3.3]}, "guest_off_its_site_Å": 0.91, "largest_move_of_a_host_atom_Å": 1.83, "the_cell's_moment_μB": 2, "moment_on_the_guest_μB": 0.62, "highest_filled_orbital": {"eV": -0.17, "percent_on_the_guest": 2}, "lowest_empty_orbital": {"eV": 3.87, "percent_on_the_guest": 33}}, "0": {"nearest_atoms_Å": {"O": [1.89, 2.05, 2.05, 2.05, 2.06, 3.11, 3.12], "Al": [2.65, 2.65, 3.4], "La": [3.24, 3.24]}, "guest_off_its_site_Å": 1.0, "largest_move_of_a_host_atom_Å": 0.28, "the_cell's_moment_μB": 0, "highest_filled_orbital": {"eV": -0.09, "percent_on_the_guest": 9}, "lowest_empty_orbital": {"eV": 5.06, "percent_on_the_guest": 63}}, "-1": {"nearest_atoms_Å": {"O": [2.11, 2.11, 2.12, 2.13, 2.19, 3.07, 3.08], "Al": [2.68, 2.68, 3.36], "La": [3.25, 3.25]}, "guest_off_its_site_Å": 0.88, "largest_move_of_a_host_atom_Å": 0.25, "the_cell's_moment_μB": 1, "moment_on_the_guest_μB": 0.84, "highest_filled_orbital": {"eV": 1.15, "percent_on_the_guest": 55}, "lowest_empty_orbital": {"eV": 6.13, "percent_on_the_guest": 61}}, "-2": {"nearest_atoms_Å": {"O": [2.33, 2.38, 2.38, 2.57, 2.58, 2.87, 2.87, 3.03, 3.03, 3.22], "Al": [2.88, 2.88]}, "guest_off_its_site_Å": 0.53, "largest_move_of_a_host_atom_Å": 0.18, "the_cell's_moment_μB": 2, "moment_on_the_guest_μB": 1.77, "highest_filled_orbital": {"eV": 1.87, "percent_on_the_guest": 80}, "lowest_empty_orbital": {"eV": 6.99, "percent_on_the_guest": 1}}, "-3": {"nearest_atoms_Å": {"O": [2.47, 2.48, 2.72, 2.72, 2.86, 2.86, 2.99, 2.99, 3.19], "Al": [2.92, 2.92]}, "guest_off_its_site_Å": 0.47, "largest_move_of_a_host_atom_Å": 0.26, "the_cell's_moment_μB": 1, "moment_on_the_guest_μB": 0.95, "highest_filled_orbital": {"eV": 4.36, "percent_on_the_guest": 84}, "lowest_empty_orbital": {"eV": 7.0, "percent_on_the_guest": 1}}}}}, "structure": {"host": {"relaxed_in": "r²SCAN", "relaxed_by": "our DFT code", "cell": {"a": 5.369, "c": 13.111}, "sites": [["La", "6a", 0, 0, 0.25], ["Al", "6b", 0, 0, 0], ["O", "18e", 0.47, 0, 0.25]], "starting_structure": "a measured one from the Crystallography Open Database"}, "defect_in_r²SCAN": {"supercell_vectors_Å": [[-5.369, 3.1, 8.74], [-5.369, -3.1, -8.74], [0.0, -6.199, 8.74]], "the_16_nearest_atoms_from_the_guest_by_charge_Å": {"+3, not settled": [["O", 1.77, 0.0, 0.0], ["O", -2.01, 0.0, 0.0], ["O", -0.41, -1.99, 0.12], ["O", -0.41, -0.55, -1.92], ["O", -0.42, 2.01, -0.12], ["O", -0.42, 0.56, 1.93], ["Al", -1.91, -1.59, -1.13], ["Al", -1.91, 1.6, 1.13], ["O", 1.13, 1.65, -2.32], ["O", 1.13, -1.64, 2.33], ["O", 2.25, -2.48, -0.09], ["La", -1.87, 1.61, -2.27], ["La", -1.87, -1.6, 2.28], ["O", 2.25, 2.5, 0.1], ["Al", 0.89, 0.05, -3.25], ["Al", 0.89, -0.03, 3.25]], "+2": [["O", 0.0, 1.04, -1.47], ["O", 0.0, -1.16, 1.65], ["O", 1.27, -1.53, -0.56], ["O", -1.26, -1.54, -0.56], ["O", 1.27, 1.04, 1.26], ["O", -1.26, 1.06, 1.27], ["Al", 0.01, 0.49, 2.68], ["Al", 0.01, -2.69, 0.44], ["O", -2.83, 0.64, -0.9], ["O", 2.86, 0.64, -0.9], ["La", -2.77, -1.08, 1.52], ["La", 2.78, -1.08, 1.53], ["Al", -2.67, -1.0, -1.78], ["Al", -2.67, 2.02, 0.36], ["Al", 2.69, -1.0, -1.78], ["O", -1.36, -0.47, -3.05]], "0": [["O", 0.97, -1.67, 0.0], ["O", -0.33, -0.59, 1.97], ["O", -1.6, -1.33, -0.12], ["O", 0.68, -0.01, -1.97], ["O", 1.96, 0.72, 0.11], ["Al", -0.52, -2.37, 1.15], ["Al", 2.31, -0.74, -1.15], ["O", 0.84, 1.84, 2.31], ["O", -2.0, 0.19, -2.32], ["La", -0.5, -2.31, -2.25], ["La", 2.26, -0.72, 2.25], ["Al", -0.46, 0.86, 3.24], ["Al", -0.51, 0.83, -3.24], ["Al", -3.13, -0.68, -1.11], ["Al", 2.16, 2.37, 1.1], ["O", -3.3, 0.8, 0.05]], "-1": [["O", -0.31, -0.66, 1.99], ["O", 0.73, -0.06, -2.0], ["O", -1.59, -1.44, -0.13], ["O", 2.05, 0.66, 0.12], ["O", 1.1, -1.9, 0.0], ["Al", -0.43, -2.41, 1.12], ["Al", 2.31, -0.83, -1.12], ["O", 0.89, 1.77, 2.32], ["O", -1.97, 0.12, -2.33], ["La", -0.44, -2.36, -2.21], ["La", 2.26, -0.79, 2.21], ["O", -3.27, 0.72, 0.06], ["Al", -0.42, 0.78, 3.24], ["Al", -0.46, 0.76, -3.24], ["O", 1.02, 3.2, -0.06], ["Al", -3.09, -0.76, -1.1]], "-2": [["O", 1.16, 2.0, 0.0], ["O", 2.31, -0.51, 0.05], ["O", -1.6, 1.75, -0.05], ["O", 1.06, 0.46, 2.28], ["O", -0.13, 1.15, -2.28], ["O", 1.09, -1.35, -2.28], ["O", -1.71, 0.27, 2.28], ["Al", 2.43, 1.07, 1.1], ["Al", -0.29, 2.64, -1.1], ["O", -0.14, -2.03, 2.22], ["O", -1.7, -1.14, -2.22], ["O", 1.14, -3.0, -0.06], ["O", -3.17, -0.51, 0.06], ["O", -1.62, -2.8, 0.0], ["Al", -0.28, -0.47, 3.25], ["Al", -0.27, -0.47, -3.26]], "-3": [["O", 1.2, 2.08, -0.01], ["O", -1.6, 1.83, -0.08], ["O", 2.39, -0.47, 0.07], ["O", 1.18, 0.54, 2.39], ["O", -0.13, 1.29, -2.39], ["O", -1.67, 0.35, 2.29], ["O", 1.14, -1.27, -2.29], ["Al", 2.45, 1.12, 1.1], ["Al", -0.26, 2.69, -1.11], ["O", -0.11, -1.98, 2.22], ["O", -1.66, -1.09, -2.23], ["O", -3.14, -0.47, 0.06], ["O", 1.17, -2.96, -0.07], ["O", -1.6, -2.77, -0.01], ["Al", -0.23, -0.42, 3.24], ["Al", -0.24, -0.41, -3.25]]}}}, "notes": {"on all the methods": ["Charges from +4 to −4 were calculated, in a supercell of 80 atoms whose images lie 10.7 Å apart. There, at one mean-value k-point, away from Γ, VASP relaxed 162 defect structures with PBEsol, and then, with r²SCAN, the best at each charge that the defect held. A relaxation stops, often at its first step in the second functional, once it is predicted to gain under 4 meV more in the first or 8 meV in the second (16 after its first step), and that gain is counted. One that runs out of steps may have up to 50 meV left. The size correction (after Kumagai and Oba) uses a static permittivity of 26 to 29 by axis. Of the structures in PBEsol, 88 began from random distortions, at charges of +4, +3, +2, +1, 0, −1, −2 and −3, and 30 of these came to no usable end. Where PBEsol left other forms near the best there, the lowest few were relaxed in r²SCAN too. Last, 19 in PBEsol began from the best structure of a nearby charge. That stage found no clearly lower state that is counted. Since the first supercell's size can decide between close structures, eleven more of them, at charges of +2, +1, 0, −1, −2 and −3, were relaxed in r²SCAN in a larger one too. Of those, one gave no usable energy. No clearly lower state came of that.", "An electron that might trap itself beside it wasn't sought.", "Only the nearest neighbours are listed, so longer bonds may be left out.", "Every value leaves out spin–orbit coupling, which in r²SCAN hardly changes the host's gap.", "The host was relaxed with its symmetry kept. On a coarser k-mesh that both codes took, VASP's gap with the supercell's PAW files differs from our DFT code's in HSE06 by +0.005 eV (+0.1%), and in DD-RSH-CAM by +0.012 eV (+0.2%).", "DD-RSH-CAM's share of exact exchange comes from the electronic permittivity in r²SCAN, and wasn't made self-consistent. Fitted to the screening in the random-phase approximation on r²SCAN's bands, its inverse range is 1.53 Å⁻¹.", "The search can still miss a lower structure. In 91 settled defects of a random sample, twelve further random starting structures at each charge that they held lowered the least energy at some Fermi level by over 0.1 eV in 11, in r²SCAN's first supercell. The median of those falls was 0.4 eV (17% of the gap), and the largest 1.9 eV. Counting unstable charges too, 27 of 424 states fell by over 0.1 eV. This record's values include no such further random structures.", "To scale any error here, 0.1 eV is 1.9% of this crystal's gap in HSE06. The tests and other runs of ours that the methods' notes cite mostly used earlier builds of the programs."], "on r²SCAN": ["Aligned by the mean electrostatic potential, HSE06's valence-band top lies 0.78 eV below r²SCAN's, and its conduction-band bottom 0.14 eV above r²SCAN's, whose gap is 4.39 eV with the supercell's settings. Unless it is said below, a deep level stays put while those edges move, so its depth changes by that edge's shift.", "With r²SCAN, VASP also relaxed the states that are stable or nearly so in a larger supercell, of 200 atoms whose images lie 14.2 Å apart, and corrected them likewise. That changed their energies by −0.39 eV at +3, −0.30 eV at +2, +0.14 eV at +1, +0.12 eV at 0, +0.09 eV at −1, 0.00 eV at −2 and −0.05 eV at −3. One more state was run in that cell, but at a charge of +4, a filled level lies too near an empty one there to be sure that it holds its electrons, so its energy is less sure. The results include those changes, while the structures and the relaxation that follows a capture are the first cell's. Any other charge takes the change of the nearest one that was repeated. Counting from the valence-band top, the first cell alone gave (+3/+2) at 0.44 eV; (+2/+1) at 0.53 eV; (+1/0) at 0.95 eV; (0/−1) at 2.68 eV; (−1/−2) at 3.28 eV; (−2/−3) at 5.18 eV. Not all of that is settled. A still larger cell might move (+2/0) and the formation energy by up to as much again, either way.", "The level (+2/0) takes more than one electron at once, but there the charge +1 lies 0.02 eV higher, so near that a negative U isn't shown. It isn't clear whether one of its orbitals shifts with a band edge from r²SCAN to HSE06, which leaves its level (+3/+2) unsettled.", "At a charge of 0, it has 5 O at 1.93 to 2.09 Å, where La had 12 O at 2.52 to 2.85 Å (of which 7 O are now 3.07 to 3.64 Å away), and lies 0.9 Å off the site. At a charge of −1, with one unpaired electron and 82% of the atoms' spin on one Rh, it has 5 O at 2.12 to 2.19 Å, where La had 12 O at 2.52 to 2.85 Å (of which 7 O are now 3.05 to 3.53 Å away), and lies 0.9 Å off the site. At a charge of +2, with two unpaired electrons and 85% of the atoms' spin on one O and one Rh, it has 7 O at 1.80 to 3.04 Å, where La had 12 O at 2.52 to 2.85 Å (of which 5 O are now 3.06 to 3.40 Å away), and lies 0.8 Å off the site, and one O atom has moved 1.7 Å towards the defect's site. At a charge of −2, with two unpaired electrons and 88% of the atoms' spin on one Rh, it has 7 O at 2.31 to 2.86 Å, where La had 12 O at 2.52 to 2.85 Å (of which 5 O are now 3.01 to 3.24 Å away), and lies 0.5 Å off the site. At a charge of −3, with one unpaired electron and 86% of the atoms' spin on one Rh, it has 7 O at 2.40 to 2.86 Å and 2 Al at 2.92 Å, where La had 12 O at 2.52 to 2.85 Å (of which 5 O are now 2.97 to 3.20 Å away), and lies 0.5 Å off the site.", "At a charge of +4 it or the atoms near it can rearrange, but the best such structure that was found misses being stable by 0.00 eV where it comes nearest: it has 6 O at 1.73 to 2.03 Å, where La had 12 O at 2.52 to 2.85 Å (of which 6 O are now 3.08 to 3.33 Å away), and lies 0.9 Å off the site, and one O atom has moved 1.7 Å towards the defect's site.", "At a charge of 0 the defect can capture an electron from the conduction-band bottom, which frees 2.67 eV. The atoms then move, by 1.8 amu^½ Å in mass-weighted distance, and give 1.28 eV to phonons, so the emission peaks at 1.39 eV. Of that relaxation, 0.38 eV is the correction for the cell's size, mostly for the ions' polarisation beyond it. The motion and its forces are only those within the cell. By the forces that set off that motion, the phonons' mean energy is 78 meV, and so the Huang–Rhys factor is 16. That makes the band 0.74 eV wide at half its height in the cold, and 0.78 eV at 300 K. The two states' parabolas cross 0.38 eV up, which is the classical barrier to capture without light. Any error in HSE06's gap passes into these energies. Stiff modes rule the phonons' mean energy, so the Huang–Rhys factor is a lower bound. This isn't the light of a transition within Rh's own d or f shells, which wasn't calculated. In our tests of an earlier version of this method in GaN, emission peaks were 0.15 to 0.9 eV too low, or 4 to 26% of its gap.", "Where Rh has a partly filled d or f shell, its levels are less sure, since r²SCAN misplaces such a shell. Much of the conduction-band bottom lies on La, whose 4f levels r²SCAN misplaces, so the defect's levels are less sure than usual. That near the conduction-band bottom, and at so high a charge, (−2/−3) may not lie in the gap at all, given the error of the correction for the cell's size.", "The energy at a charge of +3 turns on whether one of its orbitals shifts with a band edge from r²SCAN to HSE06, so neither that nor its levels are settled. Whether a charge more positive than +2 is stable isn't known, since that turns on an energy that this method can't give.", "These numbers aren't settled, and are only for information. With the Fermi level at the valence-band top, the formation energy came out at 0.06 eV at a charge of +4 and 0.06 eV at +3. Counted from the valence-band top, the runs put the level (+3/+2) at 0.54 eV.", "O₂ is taken as no richer than at 1000 K and 1 bar, and all else is at 0 K. With the Fermi level less than 1.16 eV below the conduction-band bottom its energy is below zero, so it would form until it had pushed the Fermi level back.", "The size correction reaches 2.0 eV in the first supercell, so the energy at a charge of −4 is less sure. HSE06 often makes so wide a gap too narrow, by a few tenths of an eV or, in the widest, by over 2 eV, so levels may lie further from one edge or both than is given, and one just inside the true gap may be missed. The edges' error also passes into the formation energies of charged states, and of those with a shallow or localised carrier.", "The chemical potentials rest on energies at 0 K in r²SCAN, by our DFT code, of the elements, the host and any competing phases, each relaxed within its symmetry and searched for lower magnetic states in small cells. Those phases were picked from lists of known and predicted crystals by earlier calculations and learned potentials' estimates, so one may have been missed. Unmeasured cells that seem to be only the host with a little of the guest weren't counted.", "The formation energy depends only on the difference between the two chemical potentials, and other pairs may give the same.", "The potentials depend on a compound of which our lists have no measured structure. If it isn't really so stable, the defect would usually cost less."], "on HSE06": ["Our DFT code then relaxed the perfect cell and eleven of the defect's structures in HSE06, on the same lattice. The perfect cell's atoms moved by up to 0.03 Å, which gained 0.03 eV, and the defect's structures were given the same moves beforehand. The valence-band top and the gap of 5.48 eV are HSE06's by our DFT code for the crystal's own cell, whose atoms were relaxed likewise, but on a k-mesh and with its symmetry kept. That widened the gap by 0.16 eV.", "At each structure's end our DFT code searched for a lower electronic state, with the net spin free. The atoms were held in that search, so it can miss a state that is lower only once they have moved. At a charge of +4 the state that counts is that search's, with two unpaired electrons, and lies 0.04 eV below the state with no net spin from which the search began, which is part of its gain on relaxing.", "At a charge of +4 the defect was also relaxed from the structure and spin that it has in DD-RSH-CAM, which gave the state that counts, whose gain on relaxing is from there. At a charge of +3 the defect was also relaxed from the structure and spin that it has in DD-RSH-CAM, which gave the state that counts, whose gain on relaxing is from there.", "With r²SCAN, VASP also relaxed the states that are stable or nearly so in a larger supercell, of 200 atoms whose images lie 14.2 Å apart, and corrected them likewise. That changed their energies by −0.39 eV at +3, −0.30 eV at +2, +0.14 eV at +1, +0.12 eV at 0, +0.09 eV at −1, 0.00 eV at −2 and −0.05 eV at −3. One more state was run in that cell, but at a charge of +4, a filled level lies too near an empty one there to be sure that it holds its electrons, so its energy is less sure. HSE06 wasn't run in that cell, and its energies at those charges are given the same changes. A still larger cell might move a level by up to as much again, either way. Any other charge takes the change of the nearest one that was repeated.", "As the Fermi level rises through the gap, the defect's charge goes from +3 to +2, then 0, then −1, then −2, then −3. (+3/+2) lies 0.14 eV above the valence-band top and 5.34 eV below the conduction-band bottom. (+2/0) lies 0.79 eV above the valence-band top and 4.69 eV below the conduction-band bottom. It takes more than one electron at once (negative U), and there the charge +1 lies 0.24 eV higher. (0/−1) lies 2.57 eV above the valence-band top and 2.91 eV below the conduction-band bottom. (−1/−2) lies 3.24 eV above the valence-band top and 2.23 eV below the conduction-band bottom. (−2/−3) lies 5.21 eV above the valence-band top and 0.26 eV below the conduction-band bottom.", "Counting from the valence-band top, the study from r²SCAN's energies, in HSE06's gap of 5.32 eV on r²SCAN's structure, has (+3/+2) at 0.54 eV; (+2/0) at 0.94 eV; (0/−1) at 2.65 eV; (−1/−2) at 3.19 eV; (−2/−3) at 5.13 eV. Not all of that study's levels are settled.", "At a charge of 0, it has 5 O at 1.91 to 2.06 Å, where La had 12 O at 2.49 to 2.87 Å (of which 7 O are now 3.10 to 3.66 Å away), and lies 1.0 Å off the site. At a charge of −1, with one unpaired electron and 81% of the atoms' spin on one Rh, it has 5 O at 2.11 to 2.19 Å, where La had 12 O at 2.49 to 2.87 Å (of which 7 O are now 3.07 to 3.53 Å away), and lies 0.9 Å off the site. At a charge of +2, with two unpaired electrons and 87% of the atoms' spin on one O and one Rh, it has 6 O at 1.76 to 2.05 Å, where La had 12 O at 2.49 to 2.87 Å (of which 6 O are now 3.09 to 3.43 Å away), and lies 0.9 Å off the site, and one O atom has moved 1.8 Å towards the defect's site. At a charge of −2, with two unpaired electrons and 87% of the atoms' spin on one Rh, it has 7 O at 2.31 to 2.88 Å, where La had 12 O at 2.49 to 2.87 Å (of which 5 O are now 3.04 to 3.25 Å away), and lies 0.6 Å off the site. At a charge of +3, with three unpaired electrons and 83% of the atoms' spin on two O and one Rh, it has 7 O at 1.78 to 2.82 Å, where La had 12 O at 2.49 to 2.87 Å (of which 5 O are now 3.12 to 3.45 Å away), and lies 0.9 Å off the site, and one O atom has moved 1.6 Å towards the defect's site.", "At a charge of −4 it can rearrange, but the best such structure that was found misses being stable by 0.76 eV where it comes nearest: it has 5 O at 2.37 to 2.82 Å, 1 La at 2.54 Å and 3 Al at 2.87 Å, where La had 12 O at 2.49 to 2.87 Å (of which 7 O are now 2.95 to 3.58 Å away), and lies 0.9 Å off the site.", "The defect's own relaxation in HSE06 gained 0.72 eV at +4, 0.04 eV at +3, 0.11 eV at +2, 0.06 eV at +1, 0.05 eV at 0, 0.02 eV at −1, 0.01 eV at −2, 0.02 eV at −3 and 0.14 eV at −4.", "At a charge of 0 the defect can capture an electron from the conduction-band bottom, which frees 2.91 eV. The atoms then move, by 1.9 amu^½ Å in mass-weighted distance, and give 1.39 eV to phonons, so the emission peaks at 1.52 eV. Of that relaxation, 0.39 eV is the correction for the cell's size, mostly for the ions' polarisation beyond it. The motion and its forces are only those within the cell. By the forces that set off that motion, the phonons' mean energy is 81 meV, and so the Huang–Rhys factor is 17. That makes the band 0.79 eV wide at half its height in the cold, and 0.83 eV at 300 K. The two states' parabolas cross 0.42 eV up, which is the classical barrier to capture without light. Any error in HSE06's gap passes into these energies. Stiff modes rule the phonons' mean energy, so the Huang–Rhys factor is a lower bound. This isn't the light of a transition within Rh's own d or f shells, which wasn't calculated. This hybrid's light, as it's calculated here, wasn't checked against measurement.", "Where Rh has a partly filled d or f shell, its levels are less sure, since its starting structures and spins come from semilocal functionals, and a hybrid too can misplace such a shell. Much of the conduction-band bottom lies on La, whose 4f levels r²SCAN misplaces, so the defect's levels are less sure than usual. That near the valence-band top, and at so high a charge, (+3/+2) may not lie in the gap at all, given the error of the correction for the cell's size. That near the conduction-band bottom, and at so high a charge, (−2/−3) may not lie in the gap at all, given the error of the correction for the cell's size.", "HSE06 often makes so wide a gap too narrow, by a few tenths of an eV or, in the widest, by over 2 eV, so levels may lie further from one edge or both than is given, and one just inside the true gap may be missed.", "The search can miss holes that are trapped on separate anions, and the hybrid was given a further start for them only where its notes say so, on one choice of atoms. So a state with several holes may lie lower than any here, by some tenths of an eV or more, which would move or add levels on the valence band's side."], "on DD-RSH-CAM": ["Our DFT code then relaxed the perfect cell and eleven of the defect's structures in DD-RSH-CAM, on the same lattice. The perfect cell's atoms moved by up to 0.02 Å, which gained 0.02 eV, and the defect's structures were given the same moves beforehand. The valence-band top and the gap of 6.42 eV are DD-RSH-CAM's by our DFT code for the crystal's own cell, whose atoms were relaxed likewise, but on a k-mesh and with its symmetry kept. That widened the gap by 0.10 eV. DD-RSH-CAM's share of exact exchange falls from 100% at short range to 23% at long range, which is the inverse of the crystal's electronic permittivity, and is half way between at 0.3 Å.", "At a charge of +4 the last holes include some on the host's atoms, up to 3.3 Å from the guest. Their level of 0.01 eV is hardly deeper, if at all, than that of a hole in the perfect crystal, which we estimate at 0.81 eV. So that charge isn't counted. Whether a charge more positive than +3 is stable isn't known.", "At each structure's end our DFT code searched for a lower electronic state, with the net spin free. The atoms were held in that search, so it can miss a state that is lower only once they have moved. At a charge of +3 the state that counts is that search's, with three unpaired electrons, and lies 0.09 eV below the state with one unpaired electron from which the search began, which is part of its gain on relaxing.", "At a charge of +4 the defect was also relaxed from the structure and spin that it has in HSE06, which gave the state that counts, whose gain on relaxing is from there. At a charge of +3 the defect was also relaxed from the structure and spin that it has in HSE06, which gave no clearly lower state that it holds tightly.", "With r²SCAN, VASP also relaxed the states that are stable or nearly so in a larger supercell, of 200 atoms whose images lie 14.2 Å apart, and corrected them likewise. That changed their energies by −0.39 eV at +3, −0.30 eV at +2, +0.14 eV at +1, +0.12 eV at 0, +0.09 eV at −1, 0.00 eV at −2 and −0.05 eV at −3. One more state was run in that cell, but at a charge of +4, a filled level lies too near an empty one there to be sure that it holds its electrons, so its energy is less sure. DD-RSH-CAM wasn't run in that cell, and its energies at those charges are given the same changes. A still larger cell might move a level by up to as much again, either way. Any other charge takes the change of the nearest one that was repeated.", "As the Fermi level rises through the gap, the defect's charge seems to go from +4 to +3, then +2, then 0, then −1, then −2, then −3. (+4/+3) isn't settled, and came out 0.01 eV above the valence-band top and 6.41 eV below the conduction-band bottom. (+3/+2) lies 1.06 eV above the valence-band top and 5.36 eV below the conduction-band bottom. (+2/0) lies 1.38 eV above the valence-band top and 5.04 eV below the conduction-band bottom. It takes more than one electron at once (negative U), and there the charge +1 lies 0.41 eV higher. (0/−1) lies 3.16 eV above the valence-band top and 3.26 eV below the conduction-band bottom. (−1/−2) lies 3.70 eV above the valence-band top and 2.72 eV below the conduction-band bottom. (−2/−3) lies 6.19 eV above the valence-band top and 0.23 eV below the conduction-band bottom.", "Counting from the valence-band top, the study from r²SCAN's energies, in HSE06's gap of 5.3 eV, has (+3/+2) at 0.54 eV; (+2/0) at 0.94 eV; (0/−1) at 2.65 eV; (−1/−2) at 3.19 eV; (−2/−3) at 5.13 eV. That puts (+3/+2) 4.78 eV, (+2/0) 4.37 eV, (0/−1) 2.67 eV, (−1/−2) 2.13 eV and (−2/−3) 0.19 eV below HSE06's conduction-band bottom. Not all of that study's levels are settled.", "At a charge of 0, it has 5 O at 1.89 to 2.06 Å, where La had 12 O at 2.51 to 2.86 Å (of which 7 O are now 3.11 to 3.71 Å away), and lies 1.0 Å off the site. At a charge of −1, with one unpaired electron and 83% of the atoms' spin on one Rh, it has 5 O at 2.11 to 2.19 Å, where La had 12 O at 2.51 to 2.86 Å (of which 7 O are now 3.07 to 3.55 Å away), and lies 0.9 Å off the site. At a charge of +2, with two unpaired electrons and 90% of the atoms' spin on one O and one Rh, it has 6 O at 1.77 to 2.04 Å, where La had 12 O at 2.51 to 2.86 Å (of which 6 O are now 3.10 to 3.45 Å away), and lies 0.9 Å off the site, and one O atom has moved 1.8 Å towards the defect's site. At a charge of −2, with two unpaired electrons and 89% of the atoms' spin on one Rh, it has 7 O at 2.33 to 2.87 Å, where La had 12 O at 2.51 to 2.86 Å (of which 5 O are now 3.03 to 3.23 Å away), and lies 0.5 Å off the site. At a charge of +3, with three unpaired electrons and 88% of the atoms' spin on two O and one Rh, it has 7 O at 1.78 to 2.83 Å, where La had 12 O at 2.51 to 2.86 Å (of which 5 O are now 3.12 to 3.46 Å away), and lies 0.9 Å off the site, and one O atom has moved 1.6 Å towards the defect's site.", "The defect's own relaxation in DD-RSH-CAM gained 0.16 eV at +4, 0.98 eV at +3, 0.17 eV at +2, 0.11 eV at +1, 0.08 eV at 0, 0.02 eV at −1, 0.02 eV at −2, 0.04 eV at −3 and 0.15 eV at −4.", "At a charge of 0 the defect can capture an electron from the conduction-band bottom, which frees 3.26 eV. The atoms then move, by 2.1 amu^½ Å in mass-weighted distance, and give 1.51 eV to phonons, so the emission peaks at 1.76 eV. Of that relaxation, 0.40 eV is the correction for the cell's size, mostly for the ions' polarisation beyond it. The motion and its forces are only those within the cell. By the forces that set off that motion, the phonons' mean energy is 84 meV, and so the Huang–Rhys factor is 18. That makes the band 0.84 eV wide at half its height in the cold, and 0.87 eV at 300 K. The two states' parabolas cross 0.51 eV up, which is the classical barrier to capture without light. Any error in DD-RSH-CAM's gap passes into these energies. Stiff modes rule the phonons' mean energy, so the Huang–Rhys factor is a lower bound. This isn't the light of a transition within Rh's own d or f shells, which wasn't calculated. This hybrid's light, as it's calculated here, wasn't checked against measurement.", "Where Rh has a partly filled d or f shell, its levels are less sure, since its starting structures and spins come from semilocal functionals, and a hybrid too can misplace such a shell. Much of the conduction-band bottom lies on La, whose 4f levels r²SCAN misplaces, so the defect's levels are less sure than usual. That near the valence-band top, and at so high a charge, (+4/+3) may not lie in the gap at all, given the error of the correction for the cell's size. That near the conduction-band bottom, and at so high a charge, (−2/−3) may not lie in the gap at all, given the error of the correction for the cell's size.", "In our tests on oxides of Zn, Cd or main-group metals, DD-RSH-CAM's gap was usually wider than the measured one, in nine of them by 0.7 eV on average. So this gap may be too wide, and levels may lie nearer one edge or both than is given.", "The search can miss holes that are trapped on separate anions, and the hybrid was given a further start for them only where its notes say so, on one choice of atoms. So a state with several holes may lie lower than any here, by some tenths of an eV or more, which would move or add levels on the valence band's side."]}, "run_times": ["HSE06 single point, with a search for lower states, in our DFT code, 2 runs (80 atoms): 240 to 1,235 s each on 8 vCPUs (AMD EPYC, Intel Xeon).", "HSE06 relaxation, with a search for lower states, in our DFT code, 12 runs (80 atoms): 300 to 5,323 s each on 8 vCPUs (AMD EPYC, Intel Xeon).", "HSE06 band edges of the host in our DFT code (10 atoms): 9 s on 16 vCPUs (AMD EPYC).", "HSE06 relaxation of the host's own cell in our DFT code (10 atoms): 35 s on 8 vCPUs (Intel Xeon).", "HSE06 band edges of the host in our DFT code (10 atoms): 36 s on 8 vCPUs (Intel Xeon).", "DD-RSH-CAM single point, with a search for lower states, in our DFT code, 2 runs (80 atoms): 349 to 508 s each on 8 vCPUs (AMD EPYC).", "DD-RSH-CAM relaxation, with a search for lower states, in our DFT code, 12 runs (80 atoms): 354 to 14,838 s each on 8 vCPUs (AMD EPYC, Intel Xeon).", "DD-RSH-CAM band edges of the host in our DFT code (10 atoms): 19 s on 16 vCPUs (AMD EPYC).", "DD-RSH-CAM relaxation of the host's own cell in our DFT code (10 atoms): 54 s on 8 vCPUs (Intel Xeon).", "DD-RSH-CAM band edges of the host in our DFT code (10 atoms): 38 s on 8 vCPUs (AMD EPYC).", "HSE06 single point of a reference in our DFT code, 2 runs (1 to 4 atoms): 18 to 67 s each on 8 vCPUs (AMD EPYC).", "r²SCAN single point, with a search for lower states, in our DFT code, 7 runs (80 atoms): 42 to 364 s each on 8 vCPUs (AMD EPYC, Intel Xeon).", "r²SCAN single point of a reference in our DFT code, 2 runs (1 to 4 atoms): 3 to 5 s each on 8 vCPUs (AMD EPYC).", "G₀W₀ of the host in our DFT code (10 atoms): 23 s on 16 vCPUs (Intel Xeon).", "G₀W₀ of a doped supercell in our DFT code (80 atoms): 83 s on 16 vCPUs (Intel Xeon)."]}